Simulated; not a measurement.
{"formula": "Cd2SnSiAs4", "space_group": "I-4", "property": "point defect", "of": {"defect": "Sn on Cd's site", "site": ["Cd", "2a", 0, 0, 0]}, "method": {"name": "HSE06 supercell at one k-point, with the atoms held where r²SCAN+rVV10 left them after a search in PBEsol, and corrected for its size", "program": "VASP 6.6.1, with our DFT code for the band gap and the permittivities, and pydefect 0.10.1 for the correction", "known_error": "This sort of defect wasn't checked systematically, but donors' levels deeper than 0.1 eV were 0.3 eV from measured ones on average, and anion vacancies' 0.5 eV."}, "notes": ["Charges from +2 to −4 were calculated, in a supercell of 48 atoms whose images lie 11.1 Å apart. There, at one mean-value k-point, away from Γ, VASP relaxed 25 defect structures with PBEsol, and then, with r²SCAN+rVV10, the best at each charge that the defect held. A relaxation stops, often at its first step in the second functional, once it is predicted to gain under 4 meV more in the first or 8 meV in the second, and that gain is counted. One that runs out of steps may have up to 50 meV left. The size correction (after Kumagai and Oba) uses a static permittivity of 15.1 to 15.3 by axis. Of two sites it is on the one that is lowest at a charge of +2, by 0.11 eV in PBEsol. Its other charges were started only there, and on another site its levels may differ.", "A shallow level's depth isn't the hybrid's own, since the model takes its mass and permittivity from the study in r²SCAN."], "caution": "Some of these results are doubtful; see the notes after them.", "structure": {"cell": {"a": 6, "c": 11.447}, "sites": [["Cd", "2a", 0, 0, 0], ["Cd", "2c", 0, 0.5, 0.25], ["Sn", "2b", 0, 0, 0.5], ["Si", "2d", 0, 0.5, 0.75], ["As", "8g", 0.2279, 0.2697, 0.6333]], "relaxed_in": "r²SCAN+rVV10", "starting_structure": "a calculated one, made by putting other elements into a structure from the Materials Project or the Crystallography Open Database and relaxing it with the learned potential PET-OMat"}, "values": {"host_band_gap_eV": 0.91, "stable_charges": [2, 1, 0], "transition_levels": [{"charges": "+2/+1", "above_valence_band_eV": 0.9, "below_conduction_band_eV": 0.02, "kind": "shallow donor"}, {"charges": "+1/0", "above_valence_band_eV": 0.91, "below_conduction_band_eV": 0.0, "kind": "shallow donor"}]}, "ground_state": {"method": "r²SCAN+rVV10", "program": "our DFT code", "energy_above_hull_meV_per_atom": 2, "magnetic_order": "none"}, "notes_on_the_results": {"notes": ["VASP then ran HSE06 on three of the defect's structures and on the perfect cell, with the atoms held. Those are the states that were stable in r²SCAN or might become so, and the hybrid hasn't tested any other charge. The valence-band top is the perfect cell's highest level, moved by r²SCAN's step from its k-point to the true top, and the gap of 0.9 eV is HSE06's by our DFT code. These values leave out spin–orbit coupling, which narrows the ground state's gap by 0.07 eV.", "As the Fermi level rises through the gap, the defect's charge goes from +2 to +1, then 0. (+2/+1) is shallow: no deeper state of its electron was found, and a hydrogen-like model with a calculated band mass of 0.073 free-electron masses binds it by roughly 0.017 eV. (+1/0) is shallow: no deeper state of its electron was found, and a hydrogen-like model with a calculated band mass of 0.073 free-electron masses binds it by under 0.01 eV. No negative state was found to be stable in the gap.", "Counting from the valence-band top, the study from r²SCAN+rVV10's energies, in the same gap, has (+2/+1) shallow, about 0.017 eV from the conduction-band bottom by a hydrogen-like model; (+1/0) shallow, under 0.01 eV from the conduction-band bottom by a hydrogen-like model.", "At a charge of +2, it has 4 As at 2.64 Å, where Cd had 4 As at 2.63 Å.", "At a charge of −2 and −4 at least one starting structure didn't settle, or rearranged the whole cell, and is left out.", "Places off the site weren't searched at a charge of +2, and so small an ion may lie lower at one. Only the nearest neighbours are listed, so longer bonds may be left out.", "The remaining notes are on the crystal's structure and ground state.", "At its size, the gap in r²SCAN+rVV10 is typically 20 to 40% too narrow, by our tests, and can be under half the real one."]}, "run_times": {"this_property": ["Our DFT code, r²SCAN single point, 2 runs (8 atoms): 10 s (4×4×4 k-mesh) and 17 s (200 k-points) on 4 vCPUs (AMD EPYC).", "Our DFT code, r²SCAN single point with band energies, 3 runs (8 atoms, 5×5×5 k-mesh): from 9 s (bands at 4 k-points) to 34 s (bands at 97 k-points) on 4 vCPUs (AMD EPYC), summing to 54 s.", "Our DFT code, HSE06 single point with band energies (8 atoms, 75 k-points, bands at 3 k-points): 76 s on 16 vCPUs (AMD EPYC).", "Our DFT code, r²SCAN DFPT Γ-point phonons, permittivity and Born charges with their ground state (8 atoms, 200 k-points, further k-points of its own for the field's response): 2.5 min on 16 vCPUs (AMD EPYC).", "pydefect, finite-size charge corrections, 30 runs: 2 to 4 s each on 4 vCPUs, summing to 69 s.", "Its runs, timed or not, include those on the perfect crystal, and the semilocal search for the defect's structures."]}}